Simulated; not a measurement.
{"formula": "AgCd3Hf3F20", "space_group": "P6_3/m", "property": "Bader charges", "method": {"name": "r²SCAN, with Bader's analysis of the density", "program": "our DFT code", "known_error": "In our tests on over 100 crystals, our DFT code's and VASP's mean charges of an element differed by 0.01 e in the median, and by about 0.3 e at most, in perchlorates, where our DFT code's match a calculation with all the electrons."}, "notes": ["Sites are numbered by element in the order of the structure's list, and are given only where an element's atoms differ by 0.05 e or more.", "A Bader charge is not an oxidation state: in a salt it's usually smaller, and in an alloy it also counts how the atoms share the space.", "Our own script averages the atoms' charges, and gives any maximum of the density on a bond between two like atoms of a non-metal or metalloid to those atoms.", "The values leave out spin–orbit coupling.", "The remaining notes are on the crystal's structure and ground state.", "r²SCAN can choose the wrong magnetic order, or give one to a crystal that really has none."], "caution": "The crystal's structure or ground state is in some doubt; see the notes after the results.", "structure": {"cell": {"a": 10.542, "c": 8.369}, "sites": [["Ag", "2a", 0, 0, 0.25], ["Cd", "6h", 0.1636, 0.4335, 0.25], ["Hf", "6h", 0.4154, 0.2778, 0.25], ["F", "2b", 0, 0, 0], ["F", "2c", "1/3", "2/3", 0.25], ["F", "6h", 0.0346, 0.7997, 0.25], ["F", "6h", 0.0592, 0.5859, 0.25], ["F", "6h", 0.2806, 0.0559, 0.25], ["F", "6h", 0.5504, 0.1843, 0.25], ["F", "12i", 0.1445, 0.4248, 0.5126]], "relaxed_in": "r²SCAN", "starting_structure": "a measured one from the Crystallography Open Database"}, "values": {"mean_charges_e": {"Ag": 1.33, "Cd": 1.57, "Hf": 2.94, "F": -0.74}, "charges_of_unlike_sites_e": {"F1": -0.6, "F2": -0.74, "F3": -0.73, "F4": -0.76, "F5": -0.75, "F6": -0.76, "F7": -0.75}, "mean_basin_volumes_Å3": {"Ag": 15.2, "Cd": 14.0, "Hf": 9.4, "F": 15.3}}, "ground_state": {"method": "r²SCAN", "program": "our DFT code", "energy_above_hull_meV_per_atom": 4, "magnetic_order": "antiferromagnetic"}, "notes_on_the_results": {"notes": ["The basins leave out 3% of the cell, where the density is under 0.001 electrons per bohr³.", "The remaining notes are on the crystal's structure and ground state.", "Without a U, the gap in r²SCAN of a compound with moments on an open d shell can be several times too narrow."]}, "run_times": {"this_property": ["Our DFT code, r²SCAN single point with Bader charges (54 atoms, 80 k-points, spin-polarised): 2.5 min on 16 vCPUs (AMD EPYC)."]}}